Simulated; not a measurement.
{"formula": "Mn2PdO6", "space_group": "C2/m", "property": "effective masses", "method": {"name": "r²SCAN+U+rVV10 without spin–orbit coupling or phonons, as the bare bands' conductivity masses, averaged over each edge's carriers at 300 K", "program": "The DFT code and BoltzTraP2 26.3.1"}, "notes": ["A carrier's mass is the harmonic mean over directions.", "The distance to the next band is the least at one k-point, among the states within 0.1 eV of the edge.", "The moments are held in their order, which a real crystal may have lost at 300 K. Another order, even of nearly the same energy, can halve or double a heavy mass.", "These masses can depend strongly on the U, and with the same U two codes differed by a quarter in one of our tests. Real carriers in such a crystal may hop as small polarons, which are left out.", "The remaining notes are on the crystal's structure and ground state.", "In our tests on oxides, the gap in r²SCAN with a U missed measured ones by 0.5 eV on average, and was about as often too wide as too narrow.", "r²SCAN+U+rVV10 can choose the wrong magnetic order, or give one to a crystal that really has none."], "caution": "Some of these results are doubtful; see the notes after them.", "values": {"electron_mass_mₑ": 1.8, "electron_masses_by_direction_mₑ": {"along b": 1.1, "at 3° from the normal to the ab plane": 1.5, "at 3° from a": 8.9}, "electron_mass_within_layers_mₑ": 1.6, "electron_density_of_states_mass_mₑ": 4.0, "effective_density_of_conduction_states_at_300_K_per_cm3": 2e+20, "distance_to_the_next_conduction_band_of_its_spin_eV": 0.0, "hole_mass_mₑ": 4.5, "hole_masses_by_direction_mₑ": {"along b": 2.9, "at 2° from c": 5.3, "at 2° from the normal to the bc plane": 7.2}, "hole_mass_within_layers_mₑ": 4.0, "hole_density_of_states_mass_mₑ": 3.5, "effective_density_of_valence_states_at_300_K_per_cm3": 1.7e+20, "distance_to_the_next_valence_band_of_its_spin_eV": 0.1}, "structure": {"cell": {"a": 12.155, "b": 2.918, "c": 5.533, "beta": 98.15}, "sites": [["Mn", "4i", 0.331, 0, 0.6625], ["Pd", "2a", 0, 0, 0], ["O", "4i", 0.1646, 0, 0.1114], ["O", "4i", 0.1748, 0, 0.5642], ["O", "4i", 0.4887, 0, 0.7531]], "relaxed_in": "r²SCAN+U+rVV10 (U = 1.7 eV on Mn)", "starting_structure": "a calculated one from the Alexandria database"}, "ground_state": {"method": "r²SCAN+U+rVV10", "program": "dft", "energy_above_hull_meV_per_atom": 75, "magnetic_order": "antiferromagnetic"}, "notes_on_the_results": {"notes": ["The gap of these bands, 1.85 eV, is well under HSE06's, 3.12, but HSE06 can overstate the gaps of such compounds, so either may be the nearer.", "The magnetic cell is twice as large as the crystal's primitive cell. That folds the bands, so the next band can be the same one, brought from another wavevector."], "on_the_method": {"known_error": "We have no test on magnets or on bands as narrow as its holes', whose masses depend strongly on the functional and the U, and whose real carriers often hop as small polarons."}}, "run_times": {"this_property": ["r²SCAN+U+rVV10 single point with band energies, 6 runs (18 atoms, 240 k-points, spin-polarised): from 18 s (bands at 1 k-point) to 52 s (bands at 320 k-points) on 16 vCPUs (AMD EPYC), summing to 3.3 min.", "BoltzTraP2, band interpolation and Boltzmann transport (18 atoms, 14 bands, 585 irreducible k-points): 11 s on 4 vCPUs (AMD EPYC).", "Together these used 54 vCPU-minutes."]}}